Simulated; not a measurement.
{"formula": "CaPu2B10O19", "space_group": "C2", "property": "magnetic ordering temperature, exchange couplings and magnons", "method": {"name": "r²SCAN+U (U = 1 eV on Pu) fit to collinear orders' energies, with a classical Monte Carlo", "program": "The DFT code and UppASD 6.0.2", "known_error": "Our tests had too few crystals with such spins to give its error."}, "notes": ["These values belong to the calculated collinear order, which may well not be the real one, and another order would have others.", "The couplings are from the energies of collinear orders, with the relaxed crystal held. 16 runs were made, in cells of up to 64 atoms. The k-meshes have 16 to 36 points.", "The Curie–Weiss temperature is much rougher than an ordering temperature, and can have the wrong sign where couplings compete.", "With the same couplings, quantum spins S would have mean-field and Curie–Weiss temperatures (S + 1)/S times as large as these classical ones.", "With a U the couplings and magnons may still be too strong. Classical spins order too low, which can hide that in the temperature.", "The remaining notes are on the crystal's structure and ground state.", "With spin–orbit coupling a gap in r²SCAN+U is usually too narrow, so it needn't be nearer the real one than the gap without.", "r²SCAN+U can choose the wrong magnetic order, or give one to a crystal that really has none."], "caution": "Some of these results are doubtful; see the notes after them.", "structure": {"cell": {"a": 10.935, "b": 6.529, "c": 9.072, "beta": 91.57}, "sites": [["Ca", "2a", 0, 0.0064, 0], ["Pu", "4c", 0.16, 0.1969, 0.6432], ["B", "4c", 0.0411, 0.5139, 0.3407], ["B", "4c", 0.0692, 0.8838, 0.3742], ["B", "4c", 0.113, 0.7535, 0.771], ["B", "4c", 0.1753, 0.2048, 0.2931], ["B", "4c", 0.2327, 0.2126, 0.0278], ["O", "2b", 0, 0.9573, 0.5], ["O", "4c", 0.0128, 0.9002, 0.7549], ["O", "4c", 0.0721, 0.3126, 0.3705], ["O", "4c", 0.0712, 0.5445, 0.7213], ["O", "4c", 0.115, 0.6686, 0.3881], ["O", "4c", 0.1453, 0.1935, 0.1364], ["O", "4c", 0.1471, 0.7446, 0.9285], ["O", "4c", 0.1818, 0.0025, 0.3636], ["O", "4c", 0.1923, 0.1904, 0.888], ["O", "4c", 0.214, 0.8208, 0.6812]], "relaxed_in": "r²SCAN+U (U = 1 eV on Pu)", "starting_structure": "a guess, made by putting other elements into another crystal's structure, and relaxing or resizing it with learned potentials"}, "values": {"curie_temperature_K": null}, "ground_state": {"method": "r²SCAN+U", "program": "dft", "energy_above_hull_meV_per_atom": 0, "magnetic_order": "ferromagnetic", "kind_of_order_is_decided_in_this_method": false}, "notes_on_the_results": {"notes": ["Because of the f moments of Pu, none of the figures below is given as a value.", "They are fitted to E = −Σ J e·e over pairs of unit vectors, so a positive J favours parallel spins. There are 7 couplings, out to 7.5 Å, which take in those of longer bonds. Of the couplings, 2 are too small to tell from none, and taken as none. The fit misses the energies by 0.00 meV per spin, where those energies span 0.26 meV per spin. The spins are Pu 5.0 μB, by the orders' net moments. Spin–orbit coupling is left out, and the functional describes the f moments of Pu badly, so what follows may be far from the truth.", "The chief couplings in meV, each with the first atom's number of such neighbours: Pu–Pu +0.06 (1 at 4.30 Å), +0.10 (2 at 4.64 Å), +0.01 (4 at 6.37 Å), +0.02 (2 at 6.53 Å).", "All of one atom's couplings add up to: Pu +0.33 meV.", "In the model this order is stable against every small turn, so no spiral, canting or other order lies lower.", "In a classical Monte Carlo (UppASD) it orders at 0.56 K, against 1.3 K in mean field. In one direction its order has next to no stiffness, since its layers or chains are hardly coupled or since couplings cancel, and a lone layer or chain of such spins never quite orders. So the Monte Carlo's figure is only an estimate: the temperature at which the order spreads across the finite sample that was simulated, or across one of its layers. Whether and where the real crystal orders would depend on its anisotropy and on quantum fluctuations, which are left out. The Curie–Weiss temperature is +1.3 K for these classical spins.", "Magnons, by UppASD's linear spin-wave theory without anisotropy: their band is 0.21 meV wide, and some spins twist almost freely, at least in one direction, so no stiffness is given for the long waves.", "The remaining notes are on the crystal's structure and ground state.", "The ground state's moments on plutonium are the spins alone, without the orbital moments that spin–orbit coupling brings. The real moments on plutonium, and their order, may be quite different, or they may vanish.", "The magnetic order is undecided, since the lowest states are too close to rank with confidence."]}, "run_times": {"this_property": ["r²SCAN+U single point, 16 runs (spin-polarised): from 58 s (32 atoms, 36 k-points) to 4.5 min (64 atoms, 16 k-points) on 16 vCPUs, summing to 37 min.", "UppASD, classical Heisenberg Monte Carlo temperature scan with the model's ground state and spin waves (2 spins and 9 couplings per cell, supercells of some thousands of spins): 28 s on 16 vCPUs (AMD EPYC).", "Together these used 9.9 vCPU-hours."]}}